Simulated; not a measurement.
{"formula": "SnTaS2", "space_group": "P6_3/mmc", "property": "Seebeck coefficient against doping and temperature", "of": {"carriers": "holes"}, "method": {"name": "Boltzmann equation at a constant relaxation time, on HSE06's bands with spin–orbit coupling, as our own script fitted them to its levels and r²SCAN's", "program": "The DFT code and BoltzTraP2 26.3.1", "known_error": "In our tests on five undoped semimetals at 300 K, it had the wrong sign in two, and missed the measured coefficients by 8 to 79 μV/K, while it gave another, Fe₂VAl, a false gap of about 1 eV. In later tests with the DFT code on ScAs and WSi₂, whose bands overlap by over 1 eV, it had the right signs, and missed their small coefficients by up to 7 μV/K. Our only test on a doped crystal whose bands overlap by over 0.1 eV in r²SCAN was Cu₃SbSe₄, which is really a semiconductor, and there it missed measured coefficients by up to 370 μV/K."}, "notes": ["Each mass is that of one parabolic band with as many holes and the same conductivity or Seebeck coefficient. Those are of the holes alone, and count the undoped crystal's own among them. The Seebeck mass is null where no such band was found.", "The values without an axis are for grains of all orientations side by side.", "While one sign of carrier conducts, the coefficient depends on how the relaxation time changes with energy, and not on its length. The second set of values has scattering in proportion to the density of states, which in doped crystals missed measurements by more, nearly always falling short, and sometimes had the wrong sign. Among undoped semimetals it had the measured sign in CoSi, NbP, NbAs, TaAs and ScAs, but on r²SCAN's bands not in Fe₂VAl.", "Doping only moves the Fermi level in the static crystal's bands, which is crude at 10²¹ per cm³. Phonon drag and polarons are left out, and whether the crystal can be so doped or so heated isn't calculated."], "caution": "Some of these results are doubtful; see the notes after them.", "structure": {"cell": {"a": 3.328, "c": 17.516}, "sites": [["Sn", "2a", 0, 0, 0], ["Ta", "2c", "1/3", "2/3", 0.25], ["S", "4e", 0, 0, 0.1615]], "relaxed_in": "r²SCAN", "starting_structure": "a measured one from the Crystallography Open Database"}, "values": {"seebeck_coefficient_microvolt_per_K": null}, "ground_state": {"method": "r²SCAN", "program": "dft", "energy_above_hull_meV_per_atom": 2, "magnetic_order": "none"}, "notes_on_the_results": {"notes": ["The interpolation puts a band edge 66 meV beyond every calculated level, which is more than our check allows. So the figures are only a guide, and aren't counted as this crystal's values.", "The bands are r²SCAN's, corrected by a fit to HSE06's own levels at 52 k-points. Near the edges the fit misses a point that is left out of it by about 4 meV, on average.", "The bands have an overlap of 4.15 eV, against an overlap of 3.80 eV in r²SCAN with spin–orbit coupling. A narrow gap or an overlap can change much with the method, and these results with it. HSE06 was made self-consistent on a thin k-mesh, which can widen a narrow gap by about 0.05 eV.", "Within 0.3 eV of their top, the valence bands have maxima at A (one valley). Valleys with a barrier of under 15 meV between them count as one.", "BoltzTraP2 interpolated the bands from 699 k-points that symmetry leaves distinct, and misses further points in and around the overlap by about 6 meV.", "If the real crystal has a gap, even HSE06 may leave it too narrow or closed, since the structure was relaxed without one, which can move the bonds that set it.", "The undoped crystal's own electrons and holes change the coefficient by 10 μV/K or more up to 10²¹ per cm³ at 300 K, up to 10²¹ at 600 K and up to 10²¹ at 900 K, and the second set's often at heavier doping and lower temperature too. Those values, of which some even have their sign reversed, hang on the overlap, and on giving electrons and holes the same relaxation time.", "The undoped values hang on the overlap, and the coefficient above all on the assumption that electrons and holes have the same relaxation time. At 300 K the two sets disagree even in its sign, so the bands alone don't settle it.", "The highest power factor is sought among the dopings of 10¹⁷ to 10²¹ per cm³ that give the coefficient the carriers' own sign, and leave the Fermi level within 0.5 eV of the overlap. At 600 K it is still rising at one of those limits. At 900 K there is no such doping. At 300 and 600 K its coefficient is under 100 μV/K in size, so the carriers' own conduction of heat would leave a poor thermoelectric.", "The remaining notes are on the crystal's structure and ground state.", "Spin–orbit coupling takes the ground state's density of states at the Fermi level from 0.25 to 0.31 per eV per atom."]}, "run_times": {"this_property": ["r²SCAN+SOC single point with band energies, 10 runs (8 atoms, 441 k-points): from 9 s (bands at 10 k-points) to 31 s (bands at 125 k-points) on 16 vCPUs (AMD EPYC), summing to 3.1 min.", "Gaussian-process model of a hybrid's correction to the bands, 3 runs: 1 s each on 4 vCPUs, summing to 3 s.", "HSE06+SOC single point with band energies, 2 runs (8 atoms, 27 k-points, light settings): 6.0 min (bands at 20 k-points) and 8.8 min (bands at 26 k-points) on 16 vCPUs (AMD EPYC).", "BoltzTraP2, band interpolation and Boltzmann transport (8 atoms, 18 bands, 699 irreducible k-points): 78 s on 4 vCPUs (Intel Xeon).", "BoltzTraP2, band interpolation and search for valleys (8 atoms, 18 bands, 699 irreducible k-points): 51 s on 4 vCPUs (Intel Xeon).", "Together these used 4.9 vCPU-hours."]}}